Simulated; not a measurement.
{"material": "monolayer phosphorene on Cd(0001)", "family": "contacts to monolayer semiconductors", "design": {"channel": "phosphorene", "contact": "Cd", "face": null}, "system": "monolayer phosphorene on Cd(0001)", "channel": "phosphorene", "contact": "Cd", "contact_structure": "hcp", "contact_face": "(0001)", "method": "One unstrained sheet on a slab of the contact, relaxed in r²SCAN+rVV10 by our DFT code, with 0.1 eV of Gaussian smearing, from a structure that the learned potential PET-MAD had chosen and relaxed. The free sheet's HSE06 band edges, with spin–orbit shifts from r²SCAN in VASP, are placed by the electrostatic potential at the sheet's innermost atoms. The values are the cells' weighted mean.", "check_against_measurements": {"summary": "Against published spectra of 18 monolayers on clean conductors (such as those of Bruix et al.), hole barriers were 0.20 eV off (root mean square, and 0.64 at worst), and the change from one channel to another 0.13 eV off, while three monolayer transistors' electron barriers (Xing et al. and Liu et al.) were 0.16 to 0.63 eV under the calculated ones. The change from one contact to another is much less sure: in those spectra it was 0.23 eV off, no better than predicting no change (0.20), and in devices, mostly of thicker flakes that were calculated as one sheet, it was 0.34 eV off against 0.42, a gain that rests on one laboratory's series, with only 5 of 14 large calculated changes measured at half their size or more. One more measured contact gave no result, as its relaxation didn't settle. A later comparison, with one spectrum each of MoSSe, WSSe, PtTe₂, phosphorene, arsenene and PbI₂ (such as that of Sakano et al.), was worse: their hole barriers were 0.38 eV off (0.73 for phosphorene), and a change of channel 0.41 eV, against 0.73 for predicting none. Beyond those, only the dichalcogenides of Mo and W, PtSe₂, InSe and GaSe were compared. The other properties, the metallic compounds and most of the other contacts weren't.", "properties": {"electron barrier": {"bar": "missed, with an error of 0.23 eV in a change of contact in spectra, against 0.20 for predicting no change, though it met the bar in devices and, over all the spectra, for a change of channel", "least_change_taken_as_resolved": "0.45 eV"}, "hole barrier": {"bar": "missed, with an error of 0.23 eV in a change of contact in spectra, against 0.20 for predicting no change, though it met the bar in devices and, over all the spectra, for a change of channel", "least_change_taken_as_resolved": "0.45 eV"}}, "failed": {"a barrier's change between two contacts, against spectra": "an error in a change of 0.23 eV, against a bar of 0.40 and 0.20 for predicting no change, though it beat that against devices"}}, "limits": "This is an ideal, clean and static contact to an undoped sheet, unlike a metal that is evaporated straight onto one. The free sheet's edges are moved rigidly, which leaves out the contact's screening of the gap and the mixing of their states. Barriers read from transistors can be far lower. Only pure Fe, Co and Ni have spin, and no charge density wave is looked for. The sheet can shift one thin slab's work function by up to about 0.3 eV.", "definitions": "The electron barrier is the sheet's conduction edge less the Fermi level, and the hole barrier the Fermi level less its valence edge. The spacing is between the two facing planes of atoms. The work of separation parts the two without letting either relax.", "free_sheet": {"structure": "black phosphorus", "lattice_A": [3.287, 4.587], "ionisation_energy_eV": 5.432, "electron_affinity_eV": 3.915}, "values": {"electron_barrier_eV": 0.312, "hole_barrier_eV": 1.206, "work_function_of_slab_underside_eV": 3.915, "vacuum_level_change_on_adding_sheet_eV": 0.45, "rigid_work_of_separation_J_per_m2": 0.549, "spacing_between_outer_planes_A": 3.165}, "cells": [{"contact_thickness": "4 planes", "contact_strains": [0.0375, -0.0342], "area_A2": 90.45, "weight": 0.5, "values": {"electron_barrier_eV": 0.298, "hole_barrier_eV": 1.219, "work_function_of_slab_underside_eV": 3.939, "vacuum_level_change_on_adding_sheet_eV": 0.404, "rigid_work_of_separation_J_per_m2": 0.531, "spacing_between_outer_planes_A": 3.176}, "largest_force_eV_per_A": 0.026, "structure_from_learned_potential": {"cell_A": [[0.0, 9.173, 0.0], [-9.86, 0.0, 0.0], [0.0, 0.0, 28.013]], "symbols": ["P", "P", "P", "P", "P", "P", "P", "P", "P", "P", "P", "P", "P", "P", "P", "P", "P", "P", "P", "P", "P", "P", "P", "P", "Cd", "Cd", "Cd", "Cd", "Cd", "Cd", "Cd", "Cd", "Cd", "Cd", "Cd", "Cd", "Cd", "Cd", "Cd", "Cd", "Cd", "Cd", "Cd", "Cd", "Cd", "Cd", "Cd", "Cd", "Cd", "Cd", "Cd", "Cd", "Cd", "Cd", "Cd", "Cd", "Cd", "Cd", "Cd", "Cd", "Cd", "Cd", "Cd", "Cd", "Cd", "Cd", "Cd", "Cd", "Cd", "Cd", "Cd", "Cd"], "positions_A": [[-6.903, 7.695, 20.987], [-5.253, 9.142, 20.981], [-5.242, 9.992, 18.891], [-6.902, 11.459, 18.892], [-6.891, 12.274, 21.004], [-5.26, 13.747, 20.995], [-5.252, 14.56, 18.885], [-6.916, 16.021, 18.893], [-3.604, 7.691, 21.011], [-1.962, 9.157, 21.0], [-1.973, 9.967, 18.89], [-3.6, 11.47, 18.909], [-3.62, 12.279, 21.013], [-1.971, 13.73, 20.98], [-1.985, 14.577, 18.888], [-3.622, 16.058, 18.906], [-0.33, 7.685, 21.005], [1.311, 9.15, 21.007], [1.331, 9.957, 18.904], [-0.312, 11.433, 18.892], [-0.322, 12.282, 20.985], [1.324, 13.735, 21.006], [1.304, 14.54, 18.905], [-0.323, 16.041, 18.892], [-4.894, 0.038, 16.067], [-7.344, 1.539, 15.536], [0.076, -0.019, 15.673], [-2.412, 1.531, 15.529], [-4.857, 3.089, 15.68], [-7.381, 4.567, 15.682], [0.035, 3.033, 16.063], [-2.385, 4.615, 16.036], [-4.882, 6.09, 15.537], [-7.312, 7.626, 16.053], [0.048, 6.154, 15.546], [-2.45, 7.677, 15.687], [-5.752, 1.529, 12.772], [-8.217, 3.058, 12.772], [-0.822, 1.529, 12.772], [-3.287, 3.058, 12.772], [-5.752, 4.586, 12.772], [-8.217, 6.115, 12.772], [-0.822, 4.586, 12.772], [-3.287, 6.115, 12.772], [-5.752, 7.644, 12.772], [-8.217, 0.0, 12.772], [-0.822, 7.644, 12.772], [-3.287, 0.0, 12.772], [-4.93, 0.0, 9.902], [-7.395, 1.529, 9.902], [0.0, 0.0, 9.902], [-2.465, 1.529, 9.902], [-4.93, 3.058, 9.902], [-7.395, 4.586, 9.902], [0.0, 3.058, 9.902], [-2.465, 4.586, 9.902], [-4.93, 6.115, 9.902], [-7.395, 7.644, 9.902], [0.0, 6.115, 9.902], [-2.465, 7.644, 9.902], [-5.752, 1.529, 7.0], [-8.217, 3.058, 7.0], [-0.822, 1.529, 7.0], [-3.287, 3.058, 7.0], [-5.752, 4.586, 7.0], [-8.217, 6.115, 7.0], [-0.822, 4.586, 7.0], [-3.287, 6.115, 7.0], [-5.752, 7.644, 7.0], [-8.217, 0.0, 7.0], [-0.822, 7.644, 7.0], [-3.287, 0.0, 7.0]]}, "structure_after_dft": {"cell_A": [[0.0, 9.173, 0.0], [-9.86, 0.0, 0.0], [0.0, 0.0, 28.013]], "symbols": ["P", "P", "P", "P", "P", "P", "P", "P", "P", "P", "P", "P", "P", "P", "P", "P", "P", "P", "P", "P", "P", "P", "P", "P", "Cd", "Cd", "Cd", "Cd", "Cd", "Cd", "Cd", "Cd", "Cd", "Cd", "Cd", "Cd", "Cd", "Cd", "Cd", "Cd", "Cd", "Cd", "Cd", "Cd", "Cd", "Cd", "Cd", "Cd", "Cd", "Cd", "Cd", "Cd", "Cd", "Cd", "Cd", "Cd", "Cd", "Cd", "Cd", "Cd", "Cd", "Cd", "Cd", "Cd", "Cd", "Cd", "Cd", "Cd", "Cd", "Cd", "Cd", "Cd"], "positions_A": [[-6.903, 7.69, 20.944], [-5.256, 9.152, 20.943], [-5.245, 9.968, 18.822], [-6.901, 11.443, 18.825], [-6.89, 12.266, 20.959], [-5.263, 13.75, 20.957], [-5.255, 14.579, 18.823], [-6.916, 16.049, 18.824], [-3.603, 7.693, 20.962], [-1.961, 9.163, 20.958], [-1.971, 9.986, 18.824], [-3.616, 11.471, 18.837], [-3.624, 12.277, 20.962], [-1.973, 13.739, 20.945], [-1.985, 14.553, 18.825], [-3.608, 16.062, 18.838], [-0.333, 7.68, 20.958], [1.306, 9.152, 20.962], [1.315, 9.958, 18.837], [-0.315, 11.46, 18.822], [-0.326, 12.276, 20.942], [1.326, 13.736, 20.962], [1.321, 14.54, 18.838], [-0.325, 16.023, 18.825], [-4.927, 0.02, 15.824], [-7.38, 1.544, 15.595], [0.033, -0.012, 15.539], [-2.45, 1.516, 15.598], [-4.896, 3.069, 15.541], [-7.401, 4.574, 15.563], [0.003, 3.039, 15.824], [-2.421, 4.602, 15.782], [-4.907, 6.084, 15.607], [-7.351, 7.631, 15.784], [0.024, 6.144, 15.605], [-2.472, 7.656, 15.56], [-5.752, 1.529, 12.766], [-8.217, 3.058, 12.766], [-0.822, 1.529, 12.766], [-3.287, 3.058, 12.766], [-5.752, 4.586, 12.766], [-8.217, 6.115, 12.766], [-0.822, 4.586, 12.766], [-3.287, 6.115, 12.766], [-5.752, 7.644, 12.766], [-8.217, 0.0, 12.766], [-0.822, 7.644, 12.766], [-3.287, 0.0, 12.766], [-4.93, 0.0, 9.988], [-7.395, 1.529, 9.988], [0.0, 0.0, 9.988], [-2.465, 1.529, 9.988], [-4.93, 3.058, 9.988], [-7.395, 4.586, 9.988], [0.0, 3.058, 9.988], [-2.465, 4.586, 9.988], [-4.93, 6.115, 9.988], [-7.395, 7.644, 9.988], [0.0, 6.115, 9.988], [-2.465, 7.644, 9.988], [-5.752, 1.529, 7.152], [-8.217, 3.058, 7.152], [-0.822, 1.529, 7.152], [-3.287, 3.058, 7.152], [-5.752, 4.586, 7.152], [-8.217, 6.115, 7.152], [-0.822, 4.586, 7.152], [-3.287, 6.115, 7.152], [-5.752, 7.644, 7.152], [-8.217, 0.0, 7.152], [-0.822, 7.644, 7.152], [-3.287, 0.0, 7.152]]}}, {"contact_thickness": "5 planes", "contact_strains": [0.0375, -0.0342], "area_A2": 90.45, "weight": 0.5, "values": {"electron_barrier_eV": 0.325, "hole_barrier_eV": 1.192, "work_function_of_slab_underside_eV": 3.891, "vacuum_level_change_on_adding_sheet_eV": 0.496, "rigid_work_of_separation_J_per_m2": 0.566, "spacing_between_outer_planes_A": 3.155}, "largest_force_eV_per_A": 0.011, "structure_from_learned_potential": {"cell_A": [[0.0, 9.173, 0.0], [-9.86, 0.0, 0.0], [0.0, 0.0, 30.905]], "symbols": ["P", "P", "P", "P", "P", "P", "P", "P", "P", "P", "P", "P", "P", "P", "P", "P", "P", "P", "P", "P", "P", "P", "P", "P", "Cd", "Cd", "Cd", "Cd", "Cd", "Cd", "Cd", "Cd", "Cd", "Cd", "Cd", "Cd", "Cd", "Cd", "Cd", "Cd", "Cd", "Cd", "Cd", "Cd", "Cd", "Cd", "Cd", "Cd", "Cd", "Cd", "Cd", "Cd", "Cd", "Cd", "Cd", "Cd", "Cd", "Cd", "Cd", "Cd", "Cd", "Cd", "Cd", "Cd", "Cd", "Cd", "Cd", "Cd", "Cd", "Cd", "Cd", "Cd", "Cd", "Cd", "Cd", "Cd", "Cd", "Cd", "Cd", "Cd", "Cd", "Cd", "Cd", "Cd"], "positions_A": [[-7.764, 0.032, 23.897], [-6.123, 1.497, 23.895], [-6.107, 2.304, 21.792], [-7.744, 3.787, 21.784], [-7.754, 4.631, 23.878], [-6.106, 6.083, 23.895], [-6.126, 6.888, 21.793], [-7.755, 8.389, 21.783], [-4.476, 0.045, 23.878], [-2.825, 1.492, 23.872], [-2.814, 2.337, 21.78], [-4.475, 3.802, 21.781], [-4.465, 4.618, 23.894], [-2.835, 6.092, 23.89], [-2.826, 6.908, 21.779], [-4.488, 8.372, 21.784], [-1.176, 0.041, 23.904], [0.466, 1.505, 23.89], [0.455, 2.321, 21.779], [-1.176, 3.819, 21.801], [-1.193, 4.628, 23.905], [0.455, 6.078, 23.871], [0.442, 6.925, 21.779], [-1.196, 8.408, 21.799], [-4.86, -0.018, 18.937], [-7.326, 1.511, 18.582], [0.009, 0.034, 18.595], [-2.443, 1.562, 18.943], [-4.884, 3.077, 18.448], [-7.372, 4.567, 18.933], [0.044, 3.051, 18.443], [-2.393, 4.621, 18.602], [-4.918, 6.098, 18.58], [-7.357, 7.68, 18.454], [0.071, 6.145, 18.945], [-2.423, 7.621, 18.446], [-5.752, 1.529, 15.673], [-8.217, 3.058, 15.673], [-0.822, 1.529, 15.673], [-3.287, 3.058, 15.673], [-5.752, 4.586, 15.673], [-8.217, 6.115, 15.673], [-0.822, 4.586, 15.673], [-3.287, 6.115, 15.673], [-5.752, 7.644, 15.673], [-8.217, 0.0, 15.673], [-0.822, 7.644, 15.673], [-3.287, 0.0, 15.673], [-4.93, 0.0, 12.784], [-7.395, 1.529, 12.784], [0.0, 0.0, 12.784], [-2.465, 1.529, 12.784], [-4.93, 3.058, 12.784], [-7.395, 4.586, 12.784], [0.0, 3.058, 12.784], [-2.465, 4.586, 12.784], [-4.93, 6.115, 12.784], [-7.395, 7.644, 12.784], [0.0, 6.115, 12.784], [-2.465, 7.644, 12.784], [-5.752, 1.529, 9.909], [-8.217, 3.058, 9.909], [-0.822, 1.529, 9.909], [-3.287, 3.058, 9.909], [-5.752, 4.586, 9.909], [-8.217, 6.115, 9.909], [-0.822, 4.586, 9.909], [-3.287, 6.115, 9.909], [-5.752, 7.644, 9.909], [-8.217, 0.0, 9.909], [-0.822, 7.644, 9.909], [-3.287, 0.0, 9.909], [-4.93, 0.0, 7.0], [-7.395, 1.529, 7.0], [0.0, 0.0, 7.0], [-2.465, 1.529, 7.0], [-4.93, 3.058, 7.0], [-7.395, 4.586, 7.0], [0.0, 3.058, 7.0], [-2.465, 4.586, 7.0], [-4.93, 6.115, 7.0], [-7.395, 7.644, 7.0], [0.0, 6.115, 7.0], [-2.465, 7.644, 7.0]]}, "structure_after_dft": {"cell_A": [[0.0, 9.173, 0.0], [-9.86, 0.0, 0.0], [0.0, 0.0, 30.905]], "symbols": ["P", "P", "P", "P", "P", "P", "P", "P", "P", "P", "P", "P", "P", "P", "P", "P", "P", "P", "P", "P", "P", "P", "P", "P", "Cd", "Cd", "Cd", "Cd", "Cd", "Cd", "Cd", "Cd", "Cd", "Cd", "Cd", "Cd", "Cd", "Cd", "Cd", "Cd", "Cd", "Cd", "Cd", "Cd", "Cd", "Cd", "Cd", "Cd", "Cd", "Cd", "Cd", "Cd", "Cd", "Cd", "Cd", "Cd", "Cd", "Cd", "Cd", "Cd", "Cd", "Cd", "Cd", "Cd", "Cd", "Cd", "Cd", "Cd", "Cd", "Cd", "Cd", "Cd", "Cd", "Cd", "Cd", "Cd", "Cd", "Cd", "Cd", "Cd", "Cd", "Cd", "Cd", "Cd"], "positions_A": [[-7.767, 0.028, 23.786], [-6.127, 1.498, 23.798], [-6.12, 2.305, 21.671], [-7.747, 3.812, 21.659], [-7.759, 4.625, 23.781], [-6.106, 6.083, 23.795], [-6.11, 6.887, 21.67], [-7.757, 8.368, 21.651], [-4.476, 0.038, 23.784], [-2.829, 1.5, 23.782], [-2.817, 2.312, 21.66], [-4.474, 3.787, 21.652], [-4.463, 4.616, 23.786], [-2.837, 6.097, 23.786], [-2.827, 6.93, 21.651], [-4.488, 8.4, 21.661], [-1.176, 0.042, 23.795], [0.467, 1.51, 23.786], [0.455, 2.338, 21.651], [-1.191, 3.82, 21.672], [-1.198, 4.627, 23.798], [0.454, 6.087, 23.784], [0.442, 6.898, 21.661], [-1.18, 8.411, 21.67], [-4.901, -0.018, 18.621], [-7.368, 1.52, 18.4], [-0.025, 0.006, 18.411], [-2.479, 1.55, 18.65], [-4.923, 3.084, 18.472], [-7.41, 4.564, 18.652], [0.007, 3.03, 18.473], [-2.439, 4.593, 18.402], [-4.955, 6.107, 18.412], [-7.392, 7.677, 18.48], [0.028, 6.133, 18.621], [-2.462, 7.607, 18.482], [-5.752, 1.529, 15.603], [-8.217, 3.058, 15.603], [-0.822, 1.529, 15.603], [-3.287, 3.058, 15.603], [-5.752, 4.586, 15.603], [-8.217, 6.115, 15.603], [-0.822, 4.586, 15.603], [-3.287, 6.115, 15.603], [-5.752, 7.644, 15.603], [-8.217, 0.0, 15.603], [-0.822, 7.644, 15.603], [-3.287, 0.0, 15.603], [-4.93, 0.0, 12.834], [-7.395, 1.529, 12.834], [0.0, 0.0, 12.834], [-2.465, 1.529, 12.834], [-4.93, 3.058, 12.834], [-7.395, 4.586, 12.834], [0.0, 3.058, 12.834], [-2.465, 4.586, 12.834], [-4.93, 6.115, 12.834], [-7.395, 7.644, 12.834], [0.0, 6.115, 12.834], [-2.465, 7.644, 12.834], [-5.752, 1.529, 10.088], [-8.217, 3.058, 10.088], [-0.822, 1.529, 10.088], [-3.287, 3.058, 10.088], [-5.752, 4.586, 10.088], [-8.217, 6.115, 10.088], [-0.822, 4.586, 10.088], [-3.287, 6.115, 10.088], [-5.752, 7.644, 10.088], [-8.217, 0.0, 10.088], [-0.822, 7.644, 10.088], [-3.287, 0.0, 10.088], [-4.93, 0.0, 7.248], [-7.395, 1.529, 7.248], [0.0, 0.0, 7.248], [-2.465, 1.529, 7.248], [-4.93, 3.058, 7.248], [-7.395, 4.586, 7.248], [0.0, 3.058, 7.248], [-2.465, 4.586, 7.248], [-4.93, 6.115, 7.248], [-7.395, 7.644, 7.248], [0.0, 6.115, 7.248], [-2.465, 7.644, 7.248]]}}], "notes_on_the_results": {"notes": ["in the slab's own method the sheet's conduction edge lies at +0.05 eV from the Fermi level, so with 0.1 eV of smearing electrons enter that band and hold the Fermi level there; the electron barrier uses HSE06's edge with its spin–orbit shift, which lies at +0.26 eV from that one"]}, "run_times": ["starting structure from the learned potential PET-MAD, 2 runs (72 to 84 atoms): 35 to 57 s each on 16 vCPUs (AMD EPYC).", "r²SCAN+rVV10 relaxation in our DFT code, 2 runs (72 to 84 atoms): 233 to 742 s each on 16 vCPUs (AMD EPYC).", "r²SCAN+rVV10 single point in our DFT code, 2 runs (72 to 84 atoms): 87 to 265 s each on 60 vCPUs (AMD EPYC).", "r²SCAN+rVV10 single points on the whole and its two parts in our DFT code, 2 runs (72 to 84 atoms): 171 to 370 s each on 16 vCPUs (AMD EPYC)."]}